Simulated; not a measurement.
{"formula": "KV(SO4)2", "space_group": "R-3", "property": "magnetic ordering temperature, exchange couplings and magnons", "method": {"name": "r²SCAN+U (U = 1 eV on V) fit to collinear orders' energies, with a classical Monte Carlo", "program": "The DFT code and UppASD 6.0.2", "known_error": "On oxides and fluorides with a U it was mostly too low, and came within a quarter of the measured ordering temperature for 7 of 9 in our first test but only 1 of 11 in a second, where it gave 0.1 to 2 times the measured one, and it was far too high for a ferromagnetic iodide."}, "notes": ["These values belong to the calculated collinear order, which may well not be the real one, and another order would have others.", "The couplings are from the energies of collinear orders, with the relaxed crystal held. 6 runs were made, in cells of up to 24 atoms. The k-meshes have 36 to 49 points.", "The Curie–Weiss temperature is much rougher than an ordering temperature, and can have the wrong sign where couplings compete.", "A coupling's neighbours are the number of such pairs that an atom of its first site has, on average.", "With the same couplings, quantum spins S would have mean-field and Curie–Weiss temperatures (S + 1)/S times as large as these classical ones.", "With a U the couplings and magnons may still be too strong. Classical spins order too low, which can hide that in the temperature.", "The remaining notes are on the crystal's structure and ground state.", "In our tests on oxides, the gap in r²SCAN with a U missed measured ones by 0.5 eV on average, and was about as often too wide as too narrow.", "r²SCAN+U can choose the wrong magnetic order, or give one to a crystal that really has none."], "caution": "Some of these results are doubtful; see the notes after them.", "structure": {"cell": {"a": 4.805, "c": 23.699}, "sites": [["K", "3a", 0, 0, 0], ["V", "3b", 0, 0, 0.5], ["S", "6c", 0, 0, 0.2381], ["O", "6c", 0, 0, 0.2993], ["O", "18f", 0.0287, 0.3902, 0.8834]], "relaxed_in": "r²SCAN+U (U = 1 eV on V)", "starting_structure": "a calculated one from the Materials Project"}, "values": {"curie_temperature_K": 1.9, "mean_field_temperature_K": 3.9, "curie_weiss_temperature_K": 3.9, "model_keeps_the_order": true, "magnon_bandwidth_meV": 1.5, "mean_spins_with_what_they_induce_μB": {"V": 2.0}, "chief_couplings": [{"pair": "V–V", "distance_Å": 4.81, "neighbours": 6, "J_meV": 0.17}]}, "ground_state": {"method": "r²SCAN+U", "program": "dft", "energy_above_hull_meV_per_atom": 0, "magnetic_order": "ferromagnetic", "kind_of_order_is_decided_in_this_method": false}, "notes_on_the_results": {"notes": ["They are fitted to E = −Σ J e·e over pairs of unit vectors, so a positive J favours parallel spins. There are 2 couplings, out to 8.4 Å, which take in those of longer bonds. Of the couplings, 1 is too small to tell from none, and taken as none. The fit has no separate term for one bond within that reach, at 8.32 Å, so its coupling is either missing or taken in by others. The fit misses the energies by 0.00 meV per spin, where those energies span 0.68 meV per spin.", "All of one atom's couplings add up to: V +1.01 meV.", "In the model this order is stable against every small turn, so no spiral, canting or other order lies lower.", "In one direction its order has next to no stiffness, since its layers or chains are hardly coupled or since couplings cancel, and a lone layer or chain of such spins never quite orders. So the Monte Carlo's figure is only an estimate: the temperature at which the order spreads across the finite sample that was simulated, or across one of its layers. Whether and where the real crystal orders would depend on its anisotropy and on quantum fluctuations, which are left out.", "The magnons are from linear spin-wave theory without anisotropy, and some spins twist almost freely, at least in one direction, so no stiffness is given for the long waves.", "The remaining notes are on the crystal's structure and ground state.", "The magnetic order is undecided, since the lowest states are too close to rank with confidence."]}, "run_times": {"this_property": ["r²SCAN+U single point, 6 runs (24 atoms, spin-polarised): from 7 s (49 k-points) to 13 s (36 k-points) on 16 vCPUs (AMD EPYC), summing to 61 s.", "UppASD, classical Heisenberg Monte Carlo temperature scan with the model's ground state and spin waves (1 spin and 3 couplings per cell, supercells of some thousands of spins): 40 s on 16 vCPUs (AMD EPYC).", "Together these used 27 vCPU-minutes."]}}